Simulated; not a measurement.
{"formula": "ScTa5C4", "space_group": "C2/m", "property": "relaxed structure and formation energy", "method": {"name": "r²SCAN", "program": "dft", "known_error": "On alloys and other crystals with few anions or none in our tests, it missed measured formation enthalpies by 0.05 eV per atom and volumes by 1.5% on average. Its competing phases and elements may have used any of our builds. Put on one zero, their energies agreed within 0.13 meV per atom in nine of ten, but about one magnetic run in fifty ended in another state."}, "notes": ["A learned potential took the relaxation's first steps, and DFT finished it. No distortion of lower symmetry was looked for, except any that an order of spins or orbitals brings, so the crystal may be unstable against one.", "The values with spin–orbit coupling rest on a further run, with no atom moved. All the others leave it out.", "The hull is built from a list of measured and predicted phases of these elements, in the same method. Most of those were relaxed by a learned potential and then loosely by DFT, which in a few left the potential's cell as it was.", "In our tests the cohesive energies of 22 transition metals missed by 0.4 eV per atom on average, and a compound carries its elements' errors in proportion.", "The states at the Fermi level are averaged over about 0.1 eV.", "A label such as Ta1 counts that element's sites, in the structure's order.", "The formation energy is relative to hcp Sc (ferromagnetic in r²SCAN, unlike the real metal; the moments lower that metal by about 40 meV per Sc atom), bcc Ta and graphite.", "Our list of phases has no other structure of this formula, so none was compared."], "structure": {"cell": {"a": 13.601, "b": 3.136, "c": 6.344, "beta": 104.69}, "sites": [["Sc", "2a", 0, 0, 0], ["Ta", "2c", 0, 0, 0.5], ["Ta", "4i", 0.3316, 0, 0.675], ["Ta", "4i", 0.338, 0, 0.1552], ["C", "4i", 0.17, 0, 0.0886], ["C", "4i", 0.4949, 0, 0.7381]], "relaxed_in": "r²SCAN", "before_relaxation": {"source": "a calculated one from the Alexandria database", "space_group": "C2/m", "cell": {"a": 13.653, "b": 3.148, "c": 6.379, "beta": 104.74}, "sites": [["Sc", "2a", 0, 0, 0], ["Ta", "2c", 0, 0, 0.5], ["Ta", "4i", 0.3317, 0, 0.6754], ["Ta", "4i", 0.3378, 0, 0.1547], ["C", "4i", 0.17, 0, 0.0886], ["C", "4i", 0.4947, 0, 0.7382]]}}, "values": {"formation_energy_eV_per_atom": -0.651, "energy_above_hull_meV_per_atom": 103, "cohesive_energy_eV_per_atom": 8.08, "band_gap_eV": 0.0, "states_at_fermi_level_per_eV_per_atom": 0.32, "unenhanced_sommerfeld_coefficient_mJ_per_K2_per_mol_of_atoms": 0.75, "density_g_per_cm3": 12.66, "volume_Å3_per_atom": 13.08, "magnetic_order": "none", "formation_energy_with_spin_orbit_eV_per_atom": -0.658, "band_gap_with_spin_orbit_eV": 0.0, "states_at_fermi_level_with_spin_orbit_per_eV_per_atom": 0.32, "dimensions_of_bonding": 3, "is_polar": false, "nearest_neighbours_Å": {"Ta–C": 2.15, "Sc–C": 2.24}, "neighbours": {"Sc": "6 C (2 at 2.24 and 4 at 2.27 Å), 10 Ta (4 at 3.06, 4 at 3.09 and 2 at 3.17 Å) and 2 Sc at 3.14 Å [ScC₆ octahedron]", "Ta1": "4 C at 2.19 Å, 10 Ta (4 at 3.11, 2 at 3.14 and 4 at 3.20 Å) and 2 Sc at 3.17 Å", "Ta2": "3 C (1 at 2.15 and 2 at 2.17 Å), 10 Ta at 3.03 to 3.32 Å and 2 Sc at 3.09 Å", "Ta3": "4 C (2 at 2.19, 1 at 2.20 and 1 at 2.22 Å), 10 Ta at 3.03 to 3.32 Å and 2 Sc at 3.06 Å", "C1": "5 Ta (2 at 2.17, 2 at 2.19 and 1 at 2.22 Å) and 1 Sc at 2.24 Å", "C2": "4 Ta (1 at 2.15, 2 at 2.19 and 1 at 2.20 Å) and 2 Sc at 2.27 Å"}, "lowest_mixture_of_other_formulas": [{"formula": "Ta2C", "space_group": "P-3m1", "share_of_atoms": 0.5, "formation_energy_eV_per_atom": -0.698, "structure_is_from": "the Materials Project"}, {"formula": "Sc2Ta3C4", "space_group": "C2/m", "share_of_atoms": 0.3, "formation_energy_eV_per_atom": -0.798, "structure_is_by_analogy": true}, {"formula": "ScTa2C3", "space_group": "Immm", "share_of_atoms": 0.2, "formation_energy_eV_per_atom": -0.83, "structure_is_from": "Alexandria"}], "energy_above_that_mixture_meV_per_atom": 103}, "notes_on_the_results": {"notes": ["Through its 6 C, Sc shares edges with 2 Sc and 10 Ta, and corners with 6 Ta. Through its 4 C, Ta1 shares edges with 2 Sc and 2 Ta, and corners with 4 Sc and 8 Ta (Ta–C–Ta 90 to 95°). Through its 3 C, Ta2 shares edges with 2 Sc and 1 Ta, and corners with 9 Ta (Ta–C–Ta 92 to 177°). Through its 4 C, Ta3 shares edges with 2 Sc and 3 Ta, and corners with 1 Sc and 9 Ta (Ta–C–Ta 90 to 177°).", "No lower state came from starting with parallel or opposed spins."]}, "run_times": {"relaxation_and_ground_state": ["The learned potential PET-MAD, first guess at the structure, which DFT may not use (10 atoms): 10 s on 4 vCPUs (Intel Xeon).", "r²SCAN single point, 4 runs (10 atoms): from 9 s (288 k-points, light settings) to 11 s (80 k-points, spin-polarised) on 4 vCPUs (AMD EPYC), summing to 40 s.", "r²SCAN single point, 10 runs: from 7 s (10 atoms, 288 k-points, spin-polarised, light settings) to 21 s (20 atoms, 144 k-points, spin-polarised, light settings) on 16 vCPUs, summing to 2.0 min.", "r²SCAN relaxation, 2 runs (10 atoms): 10 s (288 k-points, 6 steps) and 15 s (756 k-points, 4 steps) on 16 vCPUs (AMD EPYC).", "r²SCAN single point with band energies (10 atoms, 405 k-points, bands at 463 k-points): 14 s on 16 vCPUs (AMD EPYC).", "r²SCAN single point with density of states (10 atoms, 200 k-points, 1,600-point k-mesh for the density of states): 10 s on 16 vCPUs (AMD EPYC).", "r²SCAN+SOC single point with density of states (10 atoms, 200 k-points, 1,600-point k-mesh for the density of states): 38 s on 16 vCPUs (AMD EPYC).", "Together these used 59 vCPU-minutes."]}}